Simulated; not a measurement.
{"formula": "CaLaAu3", "space_group": "Cmcm", "property": "orbital make-up of the electronic states", "method": {"name": "r²SCAN, with Löwdin's projections of the states", "program": "our DFT code", "known_error": "In our tests on 61 crystals, our DFT code and VASP agreed within 0.05 eV on a centre and 1 point on a share nine times in ten, but another choice of orbitals often changes a share by 10 to 60% of itself, and typically moves a centre by 0.1 eV, or by 0.3 for an early metal's d and 0.7 for a metal's p."}, "notes": ["Our DFT code projects the states on free atoms' orbitals, made orthogonal by Löwdin's method, and our own script averages over energy, so counts and shares are approximate.", "A shell's centre is the mean energy of the middle 80% of its filled states, over all its element's atoms, and its marks are the means around their 10% and 90% points. Its count includes its share of the bonds, so a formally empty shell has one too.", "Energies are from the Fermi level, and states are counted down to −12 eV, or −17 for La 5d. A shell may have gaps between its marks, so its centre is a mean and needn't be a level. Weight in a distant band can pull a mark far out, and the centre too.", "Densities of states are of both spins, and are converged to about 5%, except beside narrow peaks and in dips. Those at the Fermi level are averaged over about 0.1 eV, so beside a steep edge they take in its tail.", "The rest of the states lies in shells that aren't named, such as most elements' outer s, or in no orbital, as between the atoms. Most metals' empty p shells aren't projected on, so their neighbours' counts and shares take in part of that weight.", "The empty d shell of Ca is projected on for the shares, and not for the counts.", "The d shells of Ca and La are wide enough to take in part of the neighbours' states, so their weight in the filled states and at the Fermi level can be too high.", "The f shell of La is empty in the free atom, so its count is mixed in from other states, and its weight in the filled states and at the Fermi level depends much on the projection.", "These states are calculated without spin–orbit coupling, which would split Au 5d."], "structure": {"cell": {"a": 3.829, "b": 28.59, "c": 4.524}, "sites": [["Ca", "4c", 0, 0.2075, 0.25], ["La", "4c", 0, 0.9267, 0.25], ["Au", "4c", 0, 0.3173, 0.25], ["Au", "4c", 0, 0.5266, 0.25], ["Au", "4c", 0, 0.6231, 0.25]], "relaxed_in": "r²SCAN", "starting_structure": "a calculated one from the Alexandria database"}, "values": {"filled_shells": {"La 5d": {"electrons_per_atom": 2.1, "centre_eV": -2.79, "lower_mark_eV": -6.1, "upper_mark_eV": -0.2}, "La 4f": {"electrons_per_atom": 0.2, "centre_eV": -2.38, "lower_mark_eV": -5.6, "upper_mark_eV": -0.2}, "Au 5d": {"electrons_per_atom": 9.7, "centre_eV": -4.75, "lower_mark_eV": -5.9, "upper_mark_eV": -3.6}}, "states_at_the_fermi_level_per_eV_per_atom": 0.66, "mean_states_per_eV_per_atom_in_ranges_from_the_fermi_level": {"−1.5 to 0 eV": 0.35, "−0.3 to 0 eV": 0.51, "0 to 0.3 eV": 0.71, "0 to 1.5 eV": 0.82}, "shares_at_the_fermi_level_percent": {"La 5d": 39, "Ca 3d": 15, "Au 5d": 5, "La 4f": 5, "the rest": 37}, "states_at_the_fermi_level_per_eV_per_atom_of_its_element": {"Ca 3d": 0.49, "La 5d": 1.27, "La 4f": 0.15, "Au 5d": 0.054}}, "ground_state": {"method": "r²SCAN", "program": "our DFT code", "energy_above_hull_meV_per_atom": 19, "magnetic_order": "none"}, "notes_on_the_results": {"notes": ["Within 1.5 eV of the Fermi level the density of states, per eV and atom and averaged over about 0.1 eV, is highest (1.61) at the upper end of that range. Within 1.5 eV of the Fermi level it is lowest (0.17) at −1.30 eV."]}, "run_times": {"this_property": ["Our DFT code, r²SCAN single point with density of states, 2 runs (10 atoms, 648 k-points, 4,335-point k-mesh for the density of states): 69 s to 1.8 min each on 16 vCPUs (AMD EPYC).", "Of these, the runs added for the analysis of the shells (methods run: r²SCAN) used 29 vCPU-minutes.", "Of these, the runs added for the analysis of the Fermi level (methods run: r²SCAN) used 18 vCPU-minutes.", "A calculation may also rest on runs that weren't added for it."]}}